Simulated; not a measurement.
{"formula": "Na3Pm3HfS8", "space_group": "R-3m", "property": "Bader charges", "method": {"name": "r²SCAN+rVV10, with Bader's analysis of the density", "program": "our DFT code", "known_error": "In our tests on ten compounds of lanthanides with 4f in the core, our DFT code's charge on the lanthanide was 0.03 to 0.08 e higher than VASP's, and no other element's differed by more."}, "notes": ["Sites are numbered by element in the order of the structure's list, and are given only where an element's atoms differ by 0.05 e or more.", "A Bader charge is not an oxidation state: in a salt it's usually smaller, and in an alloy it also counts how the atoms share the space.", "Our own script averages the atoms' charges, and gives any maximum of the density on a bond between two like atoms of a non-metal or metalloid to those atoms.", "The values leave out spin–orbit coupling.", "The remaining notes are on the crystal's structure and ground state.", "Pm is calculated as trivalent, with its 4f electrons held in the core, so their moment and levels are left out. Its PAW file is pslibrary's, regenerated with an added f projector that was set by agreement with VASP.", "The gap in r²SCAN+rVV10 is usually too narrow, but the 4f levels that are left out, above all Pr's and Tb's, can really lie inside a wide gap, and make the real one narrower still.", "The ground state's values with spin–orbit coupling are our DFT code's without it, plus the changes that VASP finds in r²SCAN, since our DFT code can't add it with our PAW files that hold 4f electrons in the core."], "values": {"mean_charges_e": {"Na": 0.86, "Pm": 1.95, "Hf": 2.28, "S": -1.34}, "charges_of_unlike_sites_e": {"S1": -1.39, "S2": -1.32}, "mean_basin_volumes_Å3": {"Na": 9.2, "Pm": 18.3, "Hf": 12.4, "S": 33.4}}, "structure": {"cell": {"a": 8.002, "c": 19.767}, "sites": [["Na", "9d", 0.5, 0, 0.5], ["Pm", "9e", 0.5, 0, 0], ["Hf", "3a", 0, 0, 0], ["S", "6c", 0, 0, 0.254], ["S", "18h", 0.1534, 0.8466, 0.074]], "relaxed_in": "r²SCAN+rVV10", "starting_structure": "a calculated one from the Alexandria database"}, "ground_state": {"method": "r²SCAN+rVV10", "program": "our DFT code", "energy_above_hull_meV_per_atom": 29, "magnetic_order_without_4f_moments": "none"}, "run_times": {"this_property": ["Our DFT code, r²SCAN+rVV10 single point with Bader charges (15 atoms, 5×5×5 k-mesh): 43 s on 4 vCPUs (Intel Xeon)."]}}